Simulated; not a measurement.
{"formula": "Na4ZnO3", "space_group": "Cc", "property": "effective masses", "method": {"name": "r²SCAN without spin–orbit coupling or phonons, as the bare bands' conductivity masses, averaged over each edge's carriers at 300 K", "program": "The DFT code and BoltzTraP2 26.3.1", "known_error": "We have no test on bands as narrow as its holes', whose masses depend strongly on the functional, and whose real carriers often hop as small polarons, while in our tests the electrons' masses of 12 semiconductors were 8% off HSE06's."}, "notes": ["A carrier's mass is the harmonic mean over directions.", "The distance to the next band is the least at one k-point, among the states within 0.1 eV of the edge.", "Values are capped at 50 mₑ. A heavier mass is only rough, and the interpolation's noise can make it far too light.", "The remaining notes are on the crystal's structure and ground state.", "The gap of an oxide of Zn, Cd, In or tetravalent Sn in r²SCAN is often half the real one."], "structure": {"cell": {"a": 11.031, "b": 5.769, "c": 8.041, "beta": 113.47}, "sites": [["Na", "4a", 0, 0.1584, 0], ["Na", "4a", 0.0806, 0.2829, 0.6942], ["Na", "4a", 0.1729, 0.1613, 0.4063], ["Na", "4a", 0.2689, 0.3451, 0.1012], ["Zn", "4a", 0.4069, 0.1476, 0.7869], ["O", "4a", 0.0705, 0.5004, 0.9359], ["O", "4a", 0.2394, 0.0098, 0.6985], ["O", "4a", 0.4507, 0.4536, 0.7369]], "relaxed_in": "r²SCAN", "starting_structure": "a calculated one from the Open Quantum Materials Database"}, "values": {"electron_mass_mₑ": 0.39, "electron_masses_by_direction_mₑ": {"normal to the bc plane": 0.38, "along b": 0.4, "along c": 0.41}, "electron_density_of_states_mass_mₑ": 0.39, "effective_density_of_conduction_states_at_300_K_per_cm3": 6e+18, "conduction_bottom_at": "Γ", "distance_to_the_next_conduction_band_eV": 2.19, "hole_mass_mₑ": 8.7, "hole_masses_by_direction_mₑ": {"along b": 5.7, "at 17° from the normal to the bc plane": 6.2, "at 17° from c": "over 50"}, "hole_density_of_states_mass_mₑ": 13, "effective_density_of_valence_states_at_300_K_per_cm3": 1.2e+21, "valence_top_at": "Γ", "distance_to_the_next_valence_band_eV": 0.0}, "ground_state": {"method": "r²SCAN", "program": "dft", "energy_above_hull_meV_per_atom": 28, "magnetic_order": "none"}, "notes_on_the_results": {"notes": ["Holes, whose edge lies at Γ: 5.67 mₑ along b, 6.21 at 17° from the normal to the bc plane and 120 at 17° from c, with a harmonic mean of 8.67. Their density-of-states mass, with all bands and valleys, is 13.0 mₑ. At the edge's own wavevector, the next band lies 0.05 eV lower. Among the states within 0.1 eV of the edge, that vertical distance falls to zero."]}, "run_times": {"this_property": ["r²SCAN single point with band energies, 5 runs (16 atoms, 48 k-points): from 5 s (bands at 69 k-points) to 33 s (bands at 320 k-points) on 16 vCPUs, summing to 91 s.", "BoltzTraP2, band interpolation and Boltzmann transport (16 atoms, 5 bands, 591 irreducible k-points): 8 s on 4 vCPUs (AMD EPYC).", "Together these used 25 vCPU-minutes."]}}